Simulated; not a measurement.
{"series": "A film of a tetragonal (P4mm) perovskite-type crystal (001), 16 cation planes thick, ending in BO₂ below and AO above, at the polar bulk's lattice, between Al(001) electrodes", "what_changes": "the film", "about": "These values are gathered from the members' own records, and the series may have further members that aren't given here. A pair of members is compared in the methods that have both. The methods disagree on it if two put it in opposite orders, each by more than any stated margin, and it's otherwise too close to tell if one is within that margin. Signs are counted likewise. A percentage is null where the mean size is within the margin. Agreement between methods doesn't show that they're right.", "quantities": [{"quantity": "the upward polarisation in the film's middle, as a share of the bulk's at the same strain, after relaxing from the upward state", "methods_and_checks": ["Each is a shorted, periodic stack at 0 K, relaxed in r²SCAN+rVV10 in VASP from one domain, with interfaces that the learned potential PET-MAD proposed. The other methods are single points on that structure. The electrodes are strained onto the film, by amounts and in cells that can differ between members. An alloy is one ordered arrangement. A stack with an electrode of pure Fe, Co or Ni has collinear spin, and any other has no spin, even if it's magnetic. The barriers' changes on switching also miss our mark. Eight are a mean of 0.7 eV (130%) from measured ones, which is worse than guessing no change. SrRuO₃'s screening length on BaTiO₃ is 2.1 and 3.4 times two measured ones. An electrode twice as thick moved two stacks' changes by 0.05 eV (14 and 10%). Faces of nearly the same energy can have very different barriers, and the search can miss a lower one. Between HfO₂, Hf₀.₅Zr₀.₅O₂ and ZrO₂ on one electrode, beyond the usual shift between those films, 30% of the barriers differed by over 0.25 eV (14% of their mean), and the worst by 2.5 eV, which can reverse the change on switching. So such a difference may come from the face that was found, and not from the film or electrode."], "members": [{"member": "BaTiO₃", "note": "Its cell has 16 Å², with an electrode strained by up to 0%. Polarised upwards: Its polar displacements reverse part of the way across, and point inwards on both sides, so its polarisation and field are only means over two opposed domains. Polarised downwards: Its polar displacements reverse part of the way across, and point inwards on both sides, so its polarisation and field are only means over two opposed domains. It has doubts on a distorted electrode and a rough line-up. "}, {"member": "KNbO₃", "note": "Its cell has 16 Å², with an electrode strained by up to 0%. It has doubts on a distorted electrode and the k-mesh. ", "r²SCAN+rVV10": 0.79}, {"member": "PbTiO₃", "note": "Its cell has 15 Å², with an electrode strained by up to 3%. It has doubts on a distorted electrode, the k-mesh and spin. ", "r²SCAN+rVV10": 1.07}, {"member": "PbZr₀.₅Ti₀.₅O₃", "note": "Its cell has 32 Å², with an electrode strained by up to 0%. It has no rotation axis, so its faces can slide as they relax. It has doubts on a distorted electrode and the k-mesh. ", "r²SCAN+rVV10": 1.08}]}, {"quantity": "the downward polarisation in the film's middle, as a share of the bulk's at the same strain, after relaxing from the downward state", "methods_and_checks": ["Each is a shorted, periodic stack at 0 K, relaxed in r²SCAN+rVV10 in VASP from one domain, with interfaces that the learned potential PET-MAD proposed. The other methods are single points on that structure. The electrodes are strained onto the film, by amounts and in cells that can differ between members. An alloy is one ordered arrangement. A stack with an electrode of pure Fe, Co or Ni has collinear spin, and any other has no spin, even if it's magnetic. The barriers' changes on switching also miss our mark. Eight are a mean of 0.7 eV (130%) from measured ones, which is worse than guessing no change. SrRuO₃'s screening length on BaTiO₃ is 2.1 and 3.4 times two measured ones. An electrode twice as thick moved two stacks' changes by 0.05 eV (14 and 10%). Faces of nearly the same energy can have very different barriers, and the search can miss a lower one. Between HfO₂, Hf₀.₅Zr₀.₅O₂ and ZrO₂ on one electrode, beyond the usual shift between those films, 30% of the barriers differed by over 0.25 eV (14% of their mean), and the worst by 2.5 eV, which can reverse the change on switching. So such a difference may come from the face that was found, and not from the film or electrode."], "members": [{"member": "BaTiO₃", "note": "Its cell has 16 Å², with an electrode strained by up to 0%. Polarised upwards: Its polar displacements reverse part of the way across, and point inwards on both sides, so its polarisation and field are only means over two opposed domains. Polarised downwards: Its polar displacements reverse part of the way across, and point inwards on both sides, so its polarisation and field are only means over two opposed domains. It has doubts on a distorted electrode and a rough line-up. ", "r²SCAN+rVV10": 0.43}, {"member": "KNbO₃", "note": "Its cell has 16 Å², with an electrode strained by up to 0%. It has doubts on a distorted electrode and the k-mesh. ", "r²SCAN+rVV10": 0.74}, {"member": "PbTiO₃", "note": "Its cell has 15 Å², with an electrode strained by up to 3%. It has doubts on a distorted electrode, the k-mesh and spin. ", "r²SCAN+rVV10": 0.76}, {"member": "PbZr₀.₅Ti₀.₅O₃", "note": "Its cell has 32 Å², with an electrode strained by up to 0%. It has no rotation axis, so its faces can slide as they relax. It has doubts on a distorted electrode and the k-mesh. ", "r²SCAN+rVV10": 0.96}]}, {"quantity": "the electron barrier at the top electrode, with the polarisation pointing towards it, with HSE06's band edges, in eV", "methods_and_checks": ["Each is a shorted, periodic stack at 0 K, relaxed in r²SCAN+rVV10 in VASP from one domain, with interfaces that the learned potential PET-MAD proposed. The other methods are single points on that structure. The electrodes are strained onto the film, by amounts and in cells that can differ between members. An alloy is one ordered arrangement. A stack with an electrode of pure Fe, Co or Ni has collinear spin, and any other has no spin, even if it's magnetic. A barrier is the distance from the Fermi level to the film's band edge, extrapolated to its outermost cations along the straight line of the electrostatic potential at its middle's atoms, whose slope is the field. In a polar (001) fluorite that line is fitted with a tail from each face, which falls to 31% a plane, so its field is the one that the middle would have without the faces' distortions. The values with HSE06's edges are r²SCAN+rVV10's, moved by HSE06's shift of the edge in the film's bulk, so for one bulk their changes are r²SCAN+rVV10's own. These ideal interfaces miss our marks against measured ones, which are rough, oxidised and full of defects. Our 52 barriers with HSE06's edges are a mean of 0.6 eV (28%) off, counting three that we couldn't calculate as wholly wrong, and their changes between electrodes 0.47 eV (94%), with 71% of signs right. In GaN the Fermi level always came out too near the valence band, by up to 1.2 eV. In our own tests, HSE06 in the whole stack differed from its edges alone by a mean of 0.15 eV, and by up to 0.7 (25%). An electrode twice as thick moved two stacks' barriers by up to 0.07 eV (3%), and Quantum ESPRESSO matched VASP's PBEsol barriers to a mean of 0.01 eV (under 1%). Faces of nearly the same energy can have very different barriers, and the search can miss a lower one. Between HfO₂, Hf₀.₅Zr₀.₅O₂ and ZrO₂ on one electrode, beyond the usual shift between those films, 30% of the barriers differed by over 0.25 eV (14% of their mean), and the worst by 2.5 eV, which can reverse the change on switching. So such a difference may come from the face that was found, and not from the film or electrode."], "members": [{"member": "KNbO₃", "note": "Its cell has 16 Å², with an electrode strained by up to 0%. It has doubts on a distorted electrode and the k-mesh. "}, {"member": "PbTiO₃", "note": "Its cell has 15 Å², with an electrode strained by up to 3%. It has doubts on a distorted electrode, the k-mesh and spin. ", "HSE06's edges on r²SCAN+rVV10's line-up": 0.86}, {"member": "PbZr₀.₅Ti₀.₅O₃", "note": "Its cell has 32 Å², with an electrode strained by up to 0%. It has no rotation axis, so its faces can slide as they relax. It has doubts on a distorted electrode and the k-mesh. ", "HSE06's edges on r²SCAN+rVV10's line-up": 1.17}]}, {"quantity": "the electron barrier at the top electrode, with the polarisation pointing towards it, in eV", "methods_and_checks": ["Each is a shorted, periodic stack at 0 K, relaxed in r²SCAN+rVV10 in VASP from one domain, with interfaces that the learned potential PET-MAD proposed. The other methods are single points on that structure. The electrodes are strained onto the film, by amounts and in cells that can differ between members. An alloy is one ordered arrangement. A stack with an electrode of pure Fe, Co or Ni has collinear spin, and any other has no spin, even if it's magnetic. A barrier is the distance from the Fermi level to the film's band edge, extrapolated to its outermost cations along the straight line of the electrostatic potential at its middle's atoms, whose slope is the field. In a polar (001) fluorite that line is fitted with a tail from each face, which falls to 31% a plane, so its field is the one that the middle would have without the faces' distortions. These ideal interfaces miss our marks against measured ones, which are rough, oxidised and full of defects. Our 52 barriers with HSE06's edges are a mean of 0.6 eV (28%) off, counting three that we couldn't calculate as wholly wrong, and their changes between electrodes 0.47 eV (94%), with 71% of signs right. In GaN the Fermi level always came out too near the valence band, by up to 1.2 eV. In our own tests, HSE06 in the whole stack differed from its edges alone by a mean of 0.15 eV, and by up to 0.7 (25%). An electrode twice as thick moved two stacks' barriers by up to 0.07 eV (3%), and Quantum ESPRESSO matched VASP's PBEsol barriers to a mean of 0.01 eV (under 1%). Faces of nearly the same energy can have very different barriers, and the search can miss a lower one. Between HfO₂, Hf₀.₅Zr₀.₅O₂ and ZrO₂ on one electrode, beyond the usual shift between those films, 30% of the barriers differed by over 0.25 eV (14% of their mean), and the worst by 2.5 eV, which can reverse the change on switching. So such a difference may come from the face that was found, and not from the film or electrode."], "members": [{"member": "KNbO₃", "note": "Its cell has 16 Å², with an electrode strained by up to 0%. It has doubts on a distorted electrode and the k-mesh. ", "r²SCAN+rVV10": -0.32}, {"member": "PbTiO₃", "note": "Its cell has 15 Å², with an electrode strained by up to 3%. It has doubts on a distorted electrode, the k-mesh and spin. ", "PBEsol": 0.25, "LDA": 0.2}, {"member": "PbZr₀.₅Ti₀.₅O₃", "note": "Its cell has 32 Å², with an electrode strained by up to 0%. It has no rotation axis, so its faces can slide as they relax. It has doubts on a distorted electrode and the k-mesh. ", "r²SCAN+rVV10": 0.87, "PBEsol": 0.66, "LDA": 0.6, "TASK": 1.03}]}, {"quantity": "the electron barrier at the top electrode, with the polarisation pointing away from it, with HSE06's band edges, in eV", "methods_and_checks": ["Each is a shorted, periodic stack at 0 K, relaxed in r²SCAN+rVV10 in VASP from one domain, with interfaces that the learned potential PET-MAD proposed. The other methods are single points on that structure. The electrodes are strained onto the film, by amounts and in cells that can differ between members. An alloy is one ordered arrangement. A stack with an electrode of pure Fe, Co or Ni has collinear spin, and any other has no spin, even if it's magnetic. A barrier is the distance from the Fermi level to the film's band edge, extrapolated to its outermost cations along the straight line of the electrostatic potential at its middle's atoms, whose slope is the field. In a polar (001) fluorite that line is fitted with a tail from each face, which falls to 31% a plane, so its field is the one that the middle would have without the faces' distortions. The values with HSE06's edges are r²SCAN+rVV10's, moved by HSE06's shift of the edge in the film's bulk, so for one bulk their changes are r²SCAN+rVV10's own. These ideal interfaces miss our marks against measured ones, which are rough, oxidised and full of defects. Our 52 barriers with HSE06's edges are a mean of 0.6 eV (28%) off, counting three that we couldn't calculate as wholly wrong, and their changes between electrodes 0.47 eV (94%), with 71% of signs right. In GaN the Fermi level always came out too near the valence band, by up to 1.2 eV. In our own tests, HSE06 in the whole stack differed from its edges alone by a mean of 0.15 eV, and by up to 0.7 (25%). An electrode twice as thick moved two stacks' barriers by up to 0.07 eV (3%), and Quantum ESPRESSO matched VASP's PBEsol barriers to a mean of 0.01 eV (under 1%). Faces of nearly the same energy can have very different barriers, and the search can miss a lower one. Between HfO₂, Hf₀.₅Zr₀.₅O₂ and ZrO₂ on one electrode, beyond the usual shift between those films, 30% of the barriers differed by over 0.25 eV (14% of their mean), and the worst by 2.5 eV, which can reverse the change on switching. So such a difference may come from the face that was found, and not from the film or electrode."]}, {"quantity": "the electron barrier at the top electrode, with the polarisation pointing away from it, in eV", "methods_and_checks": ["Each is a shorted, periodic stack at 0 K, relaxed in r²SCAN+rVV10 in VASP from one domain, with interfaces that the learned potential PET-MAD proposed. The other methods are single points on that structure. The electrodes are strained onto the film, by amounts and in cells that can differ between members. An alloy is one ordered arrangement. A stack with an electrode of pure Fe, Co or Ni has collinear spin, and any other has no spin, even if it's magnetic. A barrier is the distance from the Fermi level to the film's band edge, extrapolated to its outermost cations along the straight line of the electrostatic potential at its middle's atoms, whose slope is the field. In a polar (001) fluorite that line is fitted with a tail from each face, which falls to 31% a plane, so its field is the one that the middle would have without the faces' distortions. These ideal interfaces miss our marks against measured ones, which are rough, oxidised and full of defects. Our 52 barriers with HSE06's edges are a mean of 0.6 eV (28%) off, counting three that we couldn't calculate as wholly wrong, and their changes between electrodes 0.47 eV (94%), with 71% of signs right. In GaN the Fermi level always came out too near the valence band, by up to 1.2 eV. In our own tests, HSE06 in the whole stack differed from its edges alone by a mean of 0.15 eV, and by up to 0.7 (25%). An electrode twice as thick moved two stacks' barriers by up to 0.07 eV (3%), and Quantum ESPRESSO matched VASP's PBEsol barriers to a mean of 0.01 eV (under 1%). Faces of nearly the same energy can have very different barriers, and the search can miss a lower one. Between HfO₂, Hf₀.₅Zr₀.₅O₂ and ZrO₂ on one electrode, beyond the usual shift between those films, 30% of the barriers differed by over 0.25 eV (14% of their mean), and the worst by 2.5 eV, which can reverse the change on switching. So such a difference may come from the face that was found, and not from the film or electrode."]}, {"quantity": "the top electrode's electron barrier with the polarisation pointing away from it, less that with it pointing towards it, in eV", "methods_and_checks": ["Each is a shorted, periodic stack at 0 K, relaxed in r²SCAN+rVV10 in VASP from one domain, with interfaces that the learned potential PET-MAD proposed. The other methods are single points on that structure. The electrodes are strained onto the film, by amounts and in cells that can differ between members. An alloy is one ordered arrangement. A stack with an electrode of pure Fe, Co or Ni has collinear spin, and any other has no spin, even if it's magnetic. A barrier is the distance from the Fermi level to the film's band edge, extrapolated to its outermost cations along the straight line of the electrostatic potential at its middle's atoms, whose slope is the field. In a polar (001) fluorite that line is fitted with a tail from each face, which falls to 31% a plane, so its field is the one that the middle would have without the faces' distortions. A cubic electrode on a perovskite starts from one registry in both polarities, and otherwise each polarity has its own lowest interfaces. A change in their bonding can outweigh the imperfect screening, and reverse the sign. The barriers' changes on switching also miss our mark. Eight are a mean of 0.7 eV (130%) from measured ones, which is worse than guessing no change. SrRuO₃'s screening length on BaTiO₃ is 2.1 and 3.4 times two measured ones. An electrode twice as thick moved two stacks' changes by 0.05 eV (14 and 10%). Faces of nearly the same energy can have very different barriers, and the search can miss a lower one. Between HfO₂, Hf₀.₅Zr₀.₅O₂ and ZrO₂ on one electrode, beyond the usual shift between those films, 30% of the barriers differed by over 0.25 eV (14% of their mean), and the worst by 2.5 eV, which can reverse the change on switching. So such a difference may come from the face that was found, and not from the film or electrode."]}, {"quantity": "the top electrode's effective screening length, in Å", "methods_and_checks": ["Each is a shorted, periodic stack at 0 K, relaxed in r²SCAN+rVV10 in VASP from one domain, with interfaces that the learned potential PET-MAD proposed. The other methods are single points on that structure. The electrodes are strained onto the film, by amounts and in cells that can differ between members. An alloy is one ordered arrangement. A stack with an electrode of pure Fe, Co or Ni has collinear spin, and any other has no spin, even if it's magnetic. A barrier is the distance from the Fermi level to the film's band edge, extrapolated to its outermost cations along the straight line of the electrostatic potential at its middle's atoms, whose slope is the field. In a polar (001) fluorite that line is fitted with a tail from each face, which falls to 31% a plane, so its field is the one that the middle would have without the faces' distortions. The effective screening length is ε₀ times the barrier's change on switching, over the displacement field's. A cubic electrode on a perovskite starts from one registry in both polarities, and otherwise each polarity has its own lowest interfaces. A change in their bonding can outweigh the imperfect screening, and reverse the sign. The barriers' changes on switching also miss our mark. Eight are a mean of 0.7 eV (130%) from measured ones, which is worse than guessing no change. SrRuO₃'s screening length on BaTiO₃ is 2.1 and 3.4 times two measured ones. An electrode twice as thick moved two stacks' changes by 0.05 eV (14 and 10%). Faces of nearly the same energy can have very different barriers, and the search can miss a lower one. Between HfO₂, Hf₀.₅Zr₀.₅O₂ and ZrO₂ on one electrode, beyond the usual shift between those films, 30% of the barriers differed by over 0.25 eV (14% of their mean), and the worst by 2.5 eV, which can reverse the change on switching. So such a difference may come from the face that was found, and not from the film or electrode."]}, {"quantity": "the built-in voltage, as the top's electron barrier less the bottom's at no displacement field, in V", "methods_and_checks": ["Each is a shorted, periodic stack at 0 K, relaxed in r²SCAN+rVV10 in VASP from one domain, with interfaces that the learned potential PET-MAD proposed. The other methods are single points on that structure. The electrodes are strained onto the film, by amounts and in cells that can differ between members. An alloy is one ordered arrangement. A stack with an electrode of pure Fe, Co or Ni has collinear spin, and any other has no spin, even if it's magnetic. A barrier is the distance from the Fermi level to the film's band edge, extrapolated to its outermost cations along the straight line of the electrostatic potential at its middle's atoms, whose slope is the field. In a polar (001) fluorite that line is fitted with a tail from each face, which falls to 31% a plane, so its field is the one that the middle would have without the faces' distortions. The four built-in voltages that we checked against measurements were a mean of 1.3 V (about 190%) off, and two had the wrong sign. Faces of nearly the same energy can have very different barriers, and the search can miss a lower one. Between HfO₂, Hf₀.₅Zr₀.₅O₂ and ZrO₂ on one electrode, beyond the usual shift between those films, 30% of the barriers differed by over 0.25 eV (14% of their mean), and the worst by 2.5 eV, which can reverse the change on switching. So such a difference may come from the face that was found, and not from the film or electrode."]}, {"quantity": "the energy polarised upwards less downwards, in J/m²", "methods_and_checks": ["Each is a shorted, periodic stack at 0 K, relaxed in r²SCAN+rVV10 in VASP from one domain, with interfaces that the learned potential PET-MAD proposed. The other methods are single points on that structure. The electrodes are strained onto the film, by amounts and in cells that can differ between members. An alloy is one ordered arrangement. A stack with an electrode of pure Fe, Co or Ni has collinear spin, and any other has no spin, even if it's magnetic. These energies have no measured values to be checked against. Faces of nearly the same energy can have very different barriers, and the search can miss a lower one. Between HfO₂, Hf₀.₅Zr₀.₅O₂ and ZrO₂ on one electrode, beyond the usual shift between those films, 30% of the barriers differed by over 0.25 eV (14% of their mean), and the worst by 2.5 eV, which can reverse the change on switching. So such a difference may come from the face that was found, and not from the film or electrode."]}]}